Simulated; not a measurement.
{"formula": "MgSn2O3", "space_group": "Pnma", "property": "orbital make-up of the electronic states", "method": {"name": "r²SCAN, with Löwdin's projections of the states", "program": "our DFT code", "known_error": "In our tests on 61 crystals, our DFT code and VASP agreed within 0.05 eV on a centre and 1 point on a share nine times in ten, but another choice of orbitals often changes a share by 10 to 60% of itself, and typically moves a centre by 0.1 eV, or by 0.3 for an early metal's d and 0.7 for a metal's p."}, "notes": ["Our DFT code projects the states on free atoms' orbitals, made orthogonal by Löwdin's method, and our own script averages over energy, so counts and shares are approximate.", "A shell's centre is the mean energy of the middle 80% of its filled states, over all its element's atoms, and its marks are the means around their 10% and 90% points. Its count includes its share of the bonds, so a formally empty shell has one too.", "What a shell has below the lowest energy that is counted, as in the 2s bands of N, O and F, is left out, so its count can be short.", "Energies are from the valence-band top, and states are counted down to −12 eV, or −17 for Sn 5s. A shell may have gaps between its marks, so its centre is a mean and needn't be a level. Weight in a distant band can pull a mark far out, and the centre too.", "The shares of the highest filled and the lowest empty state are means over any states that are degenerate with them. Those within 0.3 eV can differ, since a flatter band nearby can outweigh that state.", "The rest of the states lies in shells that aren't named, such as most elements' outer s, or in no orbital, as between the atoms. Most metals' empty p shells aren't projected on, so their neighbours' counts and shares take in part of that weight.", "These states are calculated without spin–orbit coupling, which would split Sn 5p.", "The remaining notes are on the crystal's structure and ground state.", "The gap in r²SCAN is typically 20 to 30% too narrow, by our tests."], "structure": {"cell": {"a": 6.298, "b": 3.62, "c": 16.485}, "sites": [["Mg", "4c", 0.2205, 0.25, 0.1681], ["Sn", "4c", 0.2677, 0.25, 0.5037], ["Sn", "4c", 0.3571, 0.25, 0.8326], ["O", "4c", 0.0409, 0.25, 0.2675], ["O", "4c", 0.088, 0.25, 0.0513], ["O", "4c", 0.1771, 0.25, 0.6346]], "relaxed_in": "r²SCAN", "starting_structure": "a calculated one from the Open Quantum Materials Database"}, "values": {"filled_shells": {"Sn 5s": {"electrons_per_atom": 1.5, "centre_eV": -5.49, "lower_mark_eV": -8.5, "upper_mark_eV": -1.0}, "Sn 5p": {"electrons_per_atom": 1.4, "centre_eV": -4.04, "lower_mark_eV": -6.8, "upper_mark_eV": -1.3}, "O 2p": {"electrons_per_atom": 5.1, "centre_eV": -4.38, "lower_mark_eV": -7.1, "upper_mark_eV": -2.4}}, "shares_within_0.3_eV_of_the_valence_band_top_percent": {"Sn 5s": 43, "O 2p": 38, "Sn 5p": 14, "the rest": 5}, "shares_within_0.3_eV_of_the_conduction_band_bottom_percent": {"Sn 5p": 68, "O 2p": 10, "Sn 5s": 6, "the rest": 16}, "shares_of_the_highest_filled_state_percent": {"Sn 5s": 45, "O 2p": 40, "Sn 5p": 10, "the rest": 5}, "shares_of_the_lowest_empty_state_percent": {"Sn 5p": 69, "O 2p": 8, "Sn 5s": 6, "the rest": 18}}, "ground_state": {"method": "r²SCAN", "program": "our DFT code", "energy_above_hull_meV_per_atom": 101, "magnetic_order": "none"}, "run_times": {"this_property": ["Our DFT code, r²SCAN single point with density of states (24 atoms, 84 k-points, 540-point k-mesh for the density of states): 31 s on 16 vCPUs (AMD EPYC)."]}}